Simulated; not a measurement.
{"formula": "Ti2PtGa2", "space_group": "P4/mbm", "property": "optical response and colour of a metal", "method": {"name": "r²SCAN", "program": "dft", "known_error": "In our tests on 21 metals, its reflectance near 633 nm missed the measured one by 4 percentage points in the median, but by 19 to 28 in copper, TiN and AuAl₂, and in an earlier test by 38 in VN."}, "notes": ["The spectrum is that of independent particles, without local fields or spin–orbit coupling. The free electrons' damping isn't calculated, but taken as 0.1 eV. The transitions between bands are smeared by 0.1 eV, and their lifetimes, which would smooth peaks and dips, are left out.", "A reflectance is a flat surface's at normal incidence, and the colour is that of its mirror reflection in daylight. They and ε are means over polarisations. The film is free-standing and has that mean ε, and the sunlight is AM1.5G. The sphere is far smaller than the wavelength, and a value for a range is a mean over photon energy.", "The lowest plasmon is taken as the first energy at which ε₁ rises through zero with an ε₂ under 2, or under 5 if that zero is sharp. The strongest peak of energy loss can lie far higher. Over 8 eV ε₁ often grazes zero, so the plasmon can be many eV wide, and another zero could have counted. Its energy hasn't been tested against measurement."], "structure": {"cell": {"a": 6.36, "c": 3.893}, "sites": [["Ti", "4g", 0.1673, 0.6673, 0], ["Pt", "2b", 0, 0, 0.5], ["Ga", "4h", 0.3642, 0.8642, 0.5]], "relaxed_in": "r²SCAN", "starting_structure": "a calculated one from the Alexandria database"}, "values": {"unscreened_plasma_energy_of_free_electrons_eV": 2.23, "least_unscreened_plasma_energy_over_polarisations_eV": 1.89, "polarisation_of_plasmon_and_onset": "along c", "lowest_plasmon_eV": 17.03, "interband_onset_eV": null, "reflectance_percent": {"450 nm": 50, "550 nm": 53, "633 nm": 52, "650 nm": 51}, "permittivity_at_633_nm": {"ε1": 7.2, "ε2": 24}, "interband_ε2": {"0.5 eV": 29, "0.75 eV": 32, "1 eV": 29, "1.25 eV": 28, "1.5 eV": 27, "2 eV": 24, "3 eV": 16, "5 eV": 8.1}, "colour_CIELAB": {"L*": 78, "a*": -2, "b*": 2, "C*": 3}, "sunlight_absorbed_by_an_opaque_piece_percent": 47, "daylight_through_a_10_nm_film_percent": 20, "width_of_hyperbolic_range_eV": 0.0, "absorption_of_a_small_sphere_in_water_um2_per_um3": {"400 to 700 nm": 12, "700 to 1350 nm": 4.4}, "mean_interband_ε2_from_800_to_2500_nm": 29}, "ground_state": {"method": "r²SCAN", "program": "dft", "energy_above_hull_meV_per_atom": 47, "magnetic_order": "none"}, "notes_on_the_results": {"notes": ["The free electrons' plasma energy is 2.23 eV (1.9 across c and 2.8 along c). The plasmon is given for light polarised along c, where the crystal conducts best. That polarisation's ε₁ first rises through zero at 0.66 eV, but with an ε₂ of 38 that is too damped to count as a plasmon. The lowest zero that is sharp, or has little loss, is the plasmon at 17.03 eV.", "Up to 8 eV, the mean ε₂ of the transitions between bands has a local peak of 11 at 6.4 eV. For light polarised along c, the ε₂ of the transitions between bands is already over 1 at 0.3 eV, the lowest energy that is looked at, so no onset is given. A clear window, in which it stays under 1 just above the plasmon, is looked for only where the plasmon lies under 5 eV.", "At 633 nm, by axis, ε is 6.7 + 28i across c and 8.2 + 14i along c. Depending on the polarisation, it reflects 56% across c and 43% along c, a contrast of 13 points.", "The absorption of a small sphere of it in water has no strong, clear peak between 0.5 and 5 eV, but rises to 50 μm² per μm³ by 5 eV. The sphere's plasmon needs ε₁ near −3.5 and a small ε₂.", "From 5.44 eV to 6.44 eV, ε₁ is negative for one polarisation and positive for another, and that is the widest of several such stretches. But to count as hyperbolic it has to be larger in size than ε₂ in both, and no such range is 0.05 eV wide. Within that stretch it comes nearest at 6.28 eV, where ε is 1.8 + 10i across c and −1.4 + 8.4i along c."]}, "run_times": {"this_property": ["r²SCAN single point with independent-particle optics (10 atoms, 384 k-points, 96-point k-mesh for the optics, 148 bands, k·p interpolation between the k-points): 67 s on 4 vCPUs (AMD EPYC)."]}}